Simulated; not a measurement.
{"formula": "CrRh6Ga", "space_group": "P4/mmm", "property": "magnetic ordering temperature, exchange couplings and magnons", "method": {"name": "r²SCAN linear response, with a classical Monte Carlo", "program": "The DFT code and UppASD 6.0.2"}, "notes": ["The spins are turned slightly, with all the electrons free to relax, and the energy is mapped on E = −Σ J e·e over pairs of unit vectors, so a positive J favours parallel spins.", "The Curie–Weiss temperature is much rougher than an ordering temperature, and can have the wrong sign where couplings compete.", "A coupling's neighbours are the number of such pairs that an atom of its first site has, on average.", "An element's sites are numbered as they come in the structure.", "The remaining notes are on the crystal's structure and ground state.", "r²SCAN puts the magnetic metals Cr, Fe and Co too low in energy beside many of their compounds, so one that has been made can seem unstable, most of all where that element is among its competing phases.", "r²SCAN can give a metal moments that are too large, or that the real one lacks, and can choose the wrong order."], "caution": "Some of these results are doubtful; see the notes after them.", "structure": {"cell": {"a": 3.789, "c": 7.581}, "sites": [["Cr", "1a", 0, 0, 0], ["Rh", "1c", 0.5, 0.5, 0], ["Rh", "1d", 0.5, 0.5, 0.5], ["Rh", "4i", 0, 0.5, 0.2444], ["Ga", "1b", 0, 0, 0.5]], "relaxed_in": "r²SCAN", "starting_structure": "a calculated one from the Alexandria database"}, "values": {"neel_temperature_K": 199, "mean_field_temperature_K": 267, "curie_weiss_temperature_K": 191, "model_keeps_the_order": true, "magnon_bandwidth_meV": 131, "fastest_magnon_speed_km_per_s": 13, "slowest_magnon_speed_km_per_s": 10, "mean_spins_by_hirshfeld_partitioning_μB": {"Cr": 2.25}, "chief_couplings": [{"pair": "Cr–Cr", "distance_Å": 3.79, "neighbours": 4, "spins": "parallel", "J_meV": 3.2}, {"pair": "Cr–Cr", "distance_Å": 5.36, "neighbours": 4, "spins": "parallel", "J_meV": 13.6}, {"pair": "Cr–Cr", "distance_Å": 7.58, "neighbours": 4, "spins": "parallel", "J_meV": -7.3}, {"pair": "Cr–Cr", "distance_Å": 7.58, "neighbours": 2, "spins": "opposed", "J_meV": -2.4}, {"pair": "Cr–Cr", "distance_Å": 8.47, "neighbours": 8, "spins": "parallel", "J_meV": 1.3}, {"pair": "Cr–Cr", "distance_Å": 8.47, "neighbours": 8, "spins": "opposed", "J_meV": 0.1}, {"pair": "Cr–Cr", "distance_Å": 9.28, "neighbours": 8, "spins": "opposed", "J_meV": -1.2}, {"pair": "Cr–Cr", "distance_Å": 10.72, "neighbours": 4, "spins": "parallel", "J_meV": 2.2}, {"pair": "Cr–Cr", "distance_Å": 10.72, "neighbours": 8, "spins": "opposed", "J_meV": 0.2}]}, "ground_state": {"method": "r²SCAN", "program": "dft", "energy_above_hull_meV_per_atom": 24, "magnetic_order": "antiferromagnetic"}, "notes_on_the_results": {"notes": ["In this calculation it is a metal. The moments on Rh1 (0.20 μB) and Rh3 (0.15 μB) count as induced, and not as spins. Induced moments are by Hirshfeld's partitioning. The spins of Cr are given the atoms' own moments, by Hirshfeld's partitioning, since the DFT code's figure for the moment that turns with each is much smaller, or of the other sign. The magnons depend on that choice, and are rough.", "All of one atom's couplings add up to: Cr +69.1 meV. In such a sum each counts as positive where it favours this order. The model fades them out between 12 and 24 Å, and each sum is of the faded ones, though the chief couplings are given whole. In the model, parallel spins lie 9.8 meV per spin above this order, with the structure held.", "In the model this order is stable against every small turn, so no spiral, canting or other order lies lower.", "Couplings that oppose this order cancel 36% of those that favour it. The Monte Carlo's figure is sensitive to errors in that share.", "The magnons are from linear spin-wave theory without anisotropy. The higher magnons would be broadened by the electrons' spin flips.", "The response is on a k-mesh of 400 points, with a smearing of 0.1 eV.", "A metal's distant couplings converge slowly. In our test on 142 metals of up to 16 atoms, by the force theorem, a k-mesh 1.5 times as fine, with the couplings faded out by 36 Å, changed the mean-field temperature by a median 1%. It changed those stiffnesses and magnon speeds that we would give as values by a median 3%, and one in ten by over 14%, and it reversed the order's stability against small turns in 9 of the metals."]}, "run_times": {"this_property": ["r²SCAN single point (16 atoms, 64 k-points, spin-polarised, light settings): 12 s on 4 vCPUs (AMD EPYC).", "r²SCAN single point with exchange couplings (16 atoms, 400 k-points, spin-polarised): 19 min on 16 vCPUs (Intel Xeon).", "UppASD, classical Heisenberg Monte Carlo temperature scan with the model's ground state and spin waves (2 spins and 518 couplings per cell, supercells of some thousands of spins): 5.7 min on 2 vCPUs (AMD EPYC).", "Together these used 5.3 vCPU-hours."]}}